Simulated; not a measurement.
{"property": "charge levels of a point defect", "host": "zinc-blende GaAs", "formula": "GaAs", "space_group": "F-43m", "defect": "C on a site of As", "symbol": "C_As", "method": "The defects' values and the gaps are calculated by DFT, and not measured. The main ones are the hybrid HSE06's, with r²SCAN's beside them where those were obtained. The program is the DFT code, a plane-wave PAW code, at 420 eV, with one mean-value k-point in each supercell. In every functional the cell is held at r²SCAN's lattice, and the host's sites and the distances between them are r²SCAN's. At each charge r²SCAN relaxed many starts in the small cell (sites, bonds made or broken, spins and random moves), and the best of those in the main cell. HSE06 then relaxed the best few at the charges that might be stable, with further starts where a carrier might settle on one atom. In the main cell the lowest states' energies add r²SCAN's change from that k-point to a 2×2×2 mesh. Charged cells have Kumagai and Oba's correction (Phys. Rev. B 89, 195205), by our own code, with the static permittivity. Band edges are the perfect crystal's in the same functional, a hybrid's from a coarse mesh plus r²SCAN's change to a fine one, and they aren't shifted to the measured gap. As a check of the size, r²SCAN's lowest structures were relaxed again in the large cell. There is no spin–orbit coupling, dispersion term or vibrational energy. Each run's spin is collinear and fixed. Open shells with no net spin were tried only on dangling bonds in a covalent crystal, or where some moments had turned over by themselves. Holes on separate anions were mostly tried only with parallel spins, so their net spin is undecided.", "known_error": "Against 60 measured levels of pairs, most of them in Si and none a deep one in an oxide, this method's HSE06 missed by 0.09 eV on average and by at most 0.42, so close levels or spins may be in the wrong order, and 14 of the 60 came out metastable or at or beyond a band's edge. Against 18 measured binding energies HSE06 missed by 0.21 eV on average and by at most 0.74, nearly always binding too strongly. Other functionals' values weren't checked against measurements. Levels in wide-gap oxides and nitrides are probably less sure, since they move with the share of exact exchange. The large cell moved about 95% of r²SCAN's levels and bindings by 0.09 eV or less, though it tends to move a layered host's further. Searching 61 defects again, with three times the random moves, found a lower state in HSE06 for 5 of them, by 0.2 to 0.5 eV, and at 7 of 183 stable charges.", "definitions": "Each charge has the lowest sites, shape and spin that were found for it, so a level may join states on unlike sites. Levels are thermodynamic. Stable charges, structures and unlabelled values are HSE06's. A level at or just beyond an edge is of a localised state, and may lie inside the real gap, above all where HSE06's is too narrow. Another functional's values are for the same charges, from its own valence band, and may lie outside its own gap. They're left out where no such state was obtained in it, or its lowest isn't counted. A state isn't counted if a carrier has over 30% of its weight spread on the far half of the atoms, so shallow, hydrogen-like levels are missing, and such a donor or acceptor shows as charged across the gap. Nor is one in which the host breaks down at an extreme charge, by joining its anions with more holes than the parts bring or by further atoms leaving their sites, though most that have a milder charge's shape do count, as do most pairs with v_O at +2. Such states weren't searched in full. A state's energy is its cell's less the perfect cell's, with its electrons exchanged at the valence band's top and no reservoir for its atoms. Its nearest atoms are in Å from its middle. An atom's moment is the spin in its share of the cell, which can be a neighbour's dangling bond's. A small v is a vacancy.", "notes_with_values_in_HSE06_unless_they_name_another_method": [], "band_gap_eV": {"HSE06": 1.35, "r2SCAN": 0.96}, "stable_charges_in_HSE06": [-1], "charge_transition_levels": [], "states": [{"method": "HSE06, with r²SCAN's change to the finer mesh in its energy", "charge": -1, "stable_for_fermi_levels_eV": [0.0, 1.35], "net_spin_μB": 0, "structure": "One C lies on a 4-fold site of As, with 4 Ga at 2.04 Å.", "energy_eV": {"HSE06": 4609.471}, "of_which_Kumagai_Oba_correction_eV": 0.129, "nearest_atoms": ["C 0.00 0.00 0.00", "Ga -1.18 -1.18 -1.18", "Ga 1.18 1.18 -1.18", "Ga -1.18 1.18 1.18", "Ga 1.18 -1.18 1.18"]}], "search": {"charges_tried": [-3, -2, -1, 0, 1], "r2SCAN_relaxations_in_the_small_cell": 171, "r2SCAN_relaxations_in_the_main_cell": 5, "HSE06_relaxations": 1}, "host_crystal": {"lattice": "relaxed in r²SCAN", "primitive_cell_Å": ["2.8335 -2.8335 0.0000", "-2.8335 0.0000 -2.8333", "2.8335 2.8335 0.0000"], "atoms_Å": ["Ga 0.0000 0.0000 0.0000", "As 1.4167 -1.4167 -1.4167"], "static_permittivity_in_r2SCAN_xx_yy_zz": [13.6, 13.6, 13.6], "supercells": {"small": {"atoms": 64, "nearest_image_Å": 11.3}, "main": {"atoms": 216, "nearest_image_Å": 17.0, "matrix": [[3, 6, 3], [3, 0, 3], [3, 0, -3]], "k_point": [0.23, -0.23, -0.25]}, "large": {"atoms": 440, "nearest_image_Å": 23.7}}}, "run_times": ["search of many r²SCAN relaxations, four at a time, in the small cell, 5 runs (64 atoms): 685 to 1,411 s each on 16 vCPUs (AMD EPYC).", "r²SCAN relaxation, in the main cell: 72 s on 32 vCPUs (AMD EPYC).", "r²SCAN relaxation, in the main cell, 5 runs: 6 to 11 s each on one H100.", "HSE06 band edges, in the primitive cell (2 atoms): 15 s on 32 vCPUs (AMD EPYC).", "r²SCAN band edges, in the primitive cell, 2 runs (2 atoms): 6 to 25 s each on 32 vCPUs (AMD EPYC).", "HSE06 relaxation, in the main cell, 2 runs: 16 to 20 s each on one H100.", "r²SCAN single point, in the main cell on 2×2×2 k-points: 273 s on 32 vCPUs (AMD EPYC).", "r²SCAN single point, in the main cell on 2×2×2 k-points, 2 runs: 11 s each on one H100.", "r²SCAN single point, in the main cell: 6 s on one H100.", "r²SCAN relaxation, in the large cell, 2 runs: 14 to 17 s each on one H100."]}